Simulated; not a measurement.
{"formula": "Th4Ge3N2", "space_group": "C2/m", "property": "orbital make-up of the electronic states", "method": {"name": "r²SCAN, with Löwdin's projections of the states", "program": "our DFT code", "known_error": "In our tests on 61 crystals, our DFT code and VASP agreed within 0.05 eV on a centre and 1 point on a share nine times in ten, but another choice of orbitals often changes a share by 10 to 60% of itself, and typically moves a centre by 0.1 eV, or by 0.3 for an early metal's d and 0.7 for a metal's p."}, "notes": ["Our DFT code projects the states on free atoms' orbitals, made orthogonal by Löwdin's method, and our own script averages over energy, so counts and shares are approximate.", "A shell's centre is the mean energy of the middle 80% of its filled states, over all its element's atoms, and its marks are the means around their 10% and 90% points. Its count includes its share of the bonds, so a formally empty shell has one too.", "What a shell has below the lowest energy that is counted, as in the 2s bands of N, O and F, is left out, so its count can be short.", "Energies are from the Fermi level, and states are counted down to −12 eV, or −17 for Ge 4s. A shell may have gaps between its marks, so its centre is a mean and needn't be a level. Weight in a distant band can pull a mark far out, and the centre too.", "Densities of states are of both spins, and are converged to about 5%, except beside narrow peaks and in dips. Those at the Fermi level are averaged over about 0.1 eV, so beside a steep edge they take in its tail.", "The rest of the states lies in shells that aren't named, such as most elements' outer s, or in no orbital, as between the atoms. Most metals' empty p shells aren't projected on, so their neighbours' counts and shares take in part of that weight.", "The d shell of Th is wide enough to take in part of the neighbours' states, so its weight in the filled states and at the Fermi level can be too high.", "The f shell of Th is empty in the free atom, so its count is mixed in from other states, and its weight in the filled states and at the Fermi level depends much on the projection.", "These states are calculated without spin–orbit coupling, which would split Th 5f and Th 6d."], "caution": "The crystal's structure or ground state is in some doubt; see the notes after the results.", "structure": {"cell": {"a": 13.409, "b": 4.175, "c": 9.617, "beta": 126.3}, "sites": [["Th", "4i", 0.1064, 0, 0.3869], ["Th", "4i", 0.3055, 0, 0.8624], ["Ge", "2a", 0, 0, 0], ["Ge", "4i", 0.4019, 0, 0.3444], ["N", "4i", 0.3122, 0, 0.6394]], "relaxed_in": "r²SCAN", "starting_structure": "a calculated one from the Alexandria database"}, "values": {"filled_shells": {"Th 6d": {"electrons_per_atom": 2.2, "centre_eV": -2.75, "lower_mark_eV": -6.4, "upper_mark_eV": -0.8}, "Th 5f": {"electrons_per_atom": 0.5, "centre_eV": -2.08, "lower_mark_eV": -4.4, "upper_mark_eV": -0.6}, "Ge 4s": {"electrons_per_atom": 1.4, "centre_eV": -7.95, "lower_mark_eV": -9.3, "upper_mark_eV": -5.7}, "Ge 4p": {"electrons_per_atom": 2.9, "centre_eV": -1.72, "lower_mark_eV": -3.9, "upper_mark_eV": -0.7}, "N 2p": {"electrons_per_atom": 3.7, "centre_eV": -3.54, "lower_mark_eV": -4.3, "upper_mark_eV": -2.1}}, "states_at_the_fermi_level_per_eV_per_atom": 0.12, "mean_states_per_eV_per_atom_in_ranges_from_the_fermi_level": {"−1.5 to 0 eV": 0.66, "−0.3 to 0 eV": 0.093, "0 to 0.3 eV": 0.31, "0 to 1.5 eV": 0.47}, "shares_at_the_fermi_level_percent": {"Th 6d": 50, "Ge 4p": 22, "Th 5f": 16, "N 2p": 2, "Ge 4s": 2, "the rest": 7}, "states_at_the_fermi_level_per_eV_per_atom_of_its_element": {"Th 6d": 0.13, "Th 5f": 0.043, "Ge 4s": 0.006, "Ge 4p": 0.078, "N 2p": 0.013}}, "ground_state": {"method": "r²SCAN", "program": "our DFT code", "energy_above_hull_meV_per_atom": 41, "magnetic_order": "none"}, "notes_on_the_results": {"notes": ["Within 1.5 eV of the Fermi level the density of states, per eV and atom and averaged over about 0.1 eV, is highest (1.03) at −1.20 eV. It stays above half of that from −2.08 to −0.48 eV, which reaches beyond those 1.5 eV. Within 1.5 eV of the Fermi level it is lowest (0.086) at −0.10 eV.", "The remaining notes are on the crystal's structure and ground state.", "The ground state's bands, in r²SCAN, touch or overlap only slightly, and that functional can close a real gap."]}, "run_times": {"this_property": ["Our DFT code, r²SCAN single point with density of states (9 atoms, 9×9×9 k-mesh, 17×17×17 k-mesh for the density of states): 2.7 min on 16 vCPUs (Intel Xeon)."]}}